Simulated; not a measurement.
{"formula": "Bi2Sn2O7", "space_group": "Cc", "property": "Bader charges", "method": {"name": "r²SCAN, with Bader's analysis of the density", "program": "our DFT code", "known_error": "In our tests on over 100 crystals, our DFT code's and VASP's mean charges of an element differed by 0.01 e in the median, and by about 0.3 e at most, in perchlorates, where our DFT code's match a calculation with all the electrons."}, "notes": ["A Bader charge is not an oxidation state: in a salt it's usually smaller, and in an alloy it also counts how the atoms share the space.", "Our own script averages the atoms' charges, and gives any maximum of the density on a bond between two like atoms of a non-metal or metalloid to those atoms.", "The values leave out spin–orbit coupling.", "The remaining notes are on the crystal's structure and ground state.", "With spin–orbit coupling a gap in r²SCAN is usually too narrow, so it needn't be nearer the real one than the gap without."], "caution": "The crystal's structure or ground state is in some doubt; see the notes after the results.", "values": {"mean_charges_e": {"Bi": 1.97, "Sn": 2.6, "O": -1.3}, "mean_basin_volumes_Å3": {"Bi": 18.6, "Sn": 10.0, "O": 13.9}}, "structure": {"cell": {"a": 13.201, "b": 7.563, "c": 13.179, "beta": 110.02}, "sites": [["Bi", "4a", 0, 0.0159, 0], ["Bi", "4a", 0.0426, 0.4739, 0.5024], ["Bi", "4a", 0.0578, 0.2458, 0.7663], ["Bi", "4a", 0.2814, 0.2075, 0.0367], ["Sn", "4a", 0.0277, 0.2474, 0.2673], ["Sn", "4a", 0.2762, 0.4955, 0.264], ["Sn", "4a", 0.2803, 0.251, 0.5205], ["Sn", "4a", 0.2811, -0.0007, 0.774], ["O", "4a", 0.1068, 0.2453, 0.9463], ["O", "4a", 0.1136, 0.4563, 0.2354], ["O", "4a", 0.1172, 0.2617, 0.432], ["O", "4a", 0.1174, 0.0389, 0.2416], ["O", "4a", 0.234, 0.2527, 0.7969], ["O", "4a", 0.2337, 0.4495, 0.6019], ["O", "4a", 0.2518, 0.045, 0.61], ["O", "4a", 0.3063, 0.2464, 0.223], ["O", "4a", 0.313, 0.0405, 0.4368], ["O", "4a", 0.323, 0.4377, 0.4277], ["O", "4a", 0.4397, 0.4476, 0.8131], ["O", "4a", 0.4408, 0.2738, 0.6073], ["O", "4a", 0.4425, 0.0571, 0.8162], ["O", "4a", 0.4777, 0.2552, 0.0673]], "relaxed_in": "r²SCAN", "starting_structure": "a calculated one from the Open Quantum Materials Database"}, "ground_state": {"method": "r²SCAN", "program": "our DFT code", "energy_above_hull_meV_per_atom": 0, "magnetic_order": "none"}, "notes_on_the_results": {"notes": ["The remaining notes are on the crystal's structure and ground state.", "Learned potentials relaxed some other structures of this formula and put them higher, and DFT didn't calculate them, so one may still be lower.", "The ground state's band edges weren't searched for again with spin–orbit coupling, so its gap with that may be too wide.", "Without spin–orbit coupling, a wide gap in r²SCAN of an oxide of Bi is typically within about 10% of the measured edge of absorption."]}, "run_times": {"this_property": ["Our DFT code, r²SCAN single point with Bader charges (44 atoms, 64 k-points): 57 s on 16 vCPUs (AMD EPYC)."]}}